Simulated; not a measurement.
{"formula": "CaPd(CO3)2", "space_group": "R-3", "property": "effective masses", "method": {"name": "r²SCAN without spin–orbit coupling or phonons, as the bare bands' conductivity masses, averaged over each edge's carriers at 300 K", "program": "The DFT code and BoltzTraP2 26.3.1"}, "notes": ["A carrier's mass is the harmonic mean over directions.", "The distance to the next band is the least at one k-point, among the states within 0.1 eV of the edge.", "The moments are held in their order, which a real crystal may have lost at 300 K. Another order, even of nearly the same energy, can halve or double a heavy mass.", "Values are capped at 50 mₑ. A heavier mass is only rough, and the interpolation's noise can make it far too light.", "The remaining notes are on the crystal's structure and ground state.", "r²SCAN can choose the wrong magnetic order, or give one to a crystal that really has none."], "caution": "Some of these results are doubtful; see the notes after them.", "structure": {"cell": {"a": 4.931, "c": 16.272}, "sites": [["Ca", "3a", 0, 0, 0], ["Pd", "3b", 0, 0, 0.5], ["C", "6c", 0, 0, 0.245], ["O", "18f", 0.0064, 0.2638, 0.2461]], "relaxed_in": "r²SCAN", "starting_structure": "a calculated one from the Alexandria database"}, "values": {"electron_mass_mₑ": 18, "electron_masses_by_direction_mₑ": {"in the ab plane": 12, "along c": "over 50"}, "electron_density_of_states_mass_mₑ": 25, "effective_density_of_conduction_states_at_300_K_per_cm3": 3.1e+21, "distance_to_the_next_conduction_band_of_its_spin_eV": 0.0, "hole_mass_mₑ": 6.3, "hole_masses_by_direction_mₑ": {"in the ab plane": 4.2, "along c": "over 50"}, "hole_density_of_states_mass_mₑ": 12, "effective_density_of_valence_states_at_300_K_per_cm3": 1.1e+21, "distance_to_the_next_valence_band_of_its_spin_eV": 0.03}, "ground_state": {"method": "r²SCAN", "program": "dft", "energy_above_hull_meV_per_atom": 45, "magnetic_order": "antiferromagnetic", "kind_of_order_is_decided_in_this_method": false}, "notes_on_the_results": {"notes": ["Electrons: 11.9 mₑ in the ab plane and 11000 along c, with a harmonic mean of 17.8. Their density-of-states mass, with all bands and valleys, is 24.9 mₑ. At the edge's own wavevector, the next band of its spin lies 0.23 eV higher. Among the states within 0.1 eV of the edge, that vertical distance falls to zero.", "Holes: 4.21 mₑ in the ab plane and 1800 along c, with a harmonic mean of 6.31. Their density-of-states mass, with all bands and valleys, is 12.2 mₑ. At the edge's own wavevector, the next band of its spin lies 0.18 eV lower. Among the states within 0.1 eV of the edge, that vertical distance falls to about 0.03 eV.", "The gap of these bands, 1.83 eV, is well under HSE06's, 3.30, so their edges may be other states than the real ones, or have other shapes.", "The magnetic cell is twice as large as the crystal's primitive cell. That folds the bands, so the next band can be the same one, brought from another wavevector.", "The remaining notes are on the crystal's structure and ground state.", "The magnetic order is undecided, since the lowest states are too close to rank with confidence.", "The gap depends on the order: in r²SCAN and on the same k-points, another state, with a net moment of 2.0 μB per formula unit, has a gap that is 0.11 eV narrower.", "Without a U, the gap in r²SCAN of a compound with moments on an open d shell can be several times too narrow."], "on_the_method": {"known_error": "We have no test on magnets or on bands as narrow as its electrons' and holes', whose masses depend strongly on the functional, and whose real carriers often hop as small polarons."}}, "run_times": {"this_property": ["r²SCAN single point with band energies, 6 runs (20 atoms, 256 k-points, spin-polarised): from 11 s (bands at 1 k-point) to 37 s (bands at 320 k-points) on 16 vCPUs (AMD EPYC), summing to 2.4 min.", "BoltzTraP2, band interpolation and Boltzmann transport (20 atoms, 8 bands, 347 irreducible k-points): 5 s on 4 vCPUs (AMD EPYC).", "Together these used 38 vCPU-minutes."]}}